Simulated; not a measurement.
{"formula": "Rb3Na2NpF9", "space_group": "P-3m1", "property": "relaxed structure and formation energy", "method": {"name": "r²SCAN+U (U = 1 eV on Np)", "program": "dft", "known_error": "On 18 oxides and halides of Np and Pu in our tests, each left out of the fit of its elements' energies, it missed measured formation enthalpies by 0.04 eV per atom on average, but, partly against estimated enthalpies, it put some halides 0.05 to 0.27 too low."}, "notes": ["A learned potential took the relaxation's first steps, and DFT finished it. No distortion of lower symmetry was looked for, except any that an order of spins or orbitals brings, so the crystal may be unstable against one.", "The values with spin–orbit coupling rest on a further run, with no atom moved and the spins started along c. All the others leave it out.", "The hull is built from a list of measured and predicted phases of these elements, in the same method. Most of those were relaxed by a learned potential and then loosely by DFT, which in a few left the potential's cell as it was.", "The energies of the metals with a U, and of O₂, F₂ and Cl₂, each have a shift that is fitted to measured formation enthalpies.", "In our tests on halides, partly against estimated enthalpies, the method favoured trivalent Np too much, by up to 0.25 eV per atom, which bears on the energy above the hull.", "A label such as Rb1 counts that element's sites, in the structure's order.", "The formation energy is relative to bcc Rb, bcc Na, Np's fitted energy and F₂'s fitted energy.", "Our list of phases has no other structure of this formula, so none was compared.", "The moments on neptunium are the spins alone, without the orbital moment, which opposes the spin and is usually as large or larger. The real moments on neptunium, and their order, may be quite different, or they may vanish.", "Neptunium has no stable isotope, so this crystal is radioactive.", "The formation energy isn't corrected for spin–orbit coupling.", "In our tests on NpO₂ and PuO₂, the gap in r²SCAN+U was 0.9 to 1.4 eV too narrow (against the measured gaps in McCleskey et al., J. Appl. Phys. 113, 013515, 2013).", "With spin–orbit coupling a gap in r²SCAN+U is usually too narrow, so it needn't be nearer the real one than the gap without.", "r²SCAN+U can choose the wrong magnetic order, or give one to a crystal that really has none."], "caution": "Some of these results are doubtful; see the notes after them.", "structure": {"cell": {"a": 6.21, "c": 8.053}, "sites": [["Rb", "1a", 0, 0, 0], ["Rb", "2d", "1/3", "2/3", 0.2505], ["Na", "2d", "1/3", "2/3", 0.8411], ["Np", "1b", 0, 0, 0.5], ["F", "3e", 0.5, 0, 0], ["F", "6i", 0.1615, 0.8385, 0.6609]], "relaxed_in": "r²SCAN+U (U = 1 eV on Np)", "before_relaxation": {"source": "a calculated one from the Alexandria database", "space_group": "P-3m1", "cell": {"a": 6.344, "c": 8.174}, "sites": [["Rb", "1a", 0, 0, 0], ["Rb", "2d", "1/3", "2/3", 0.2487], ["Na", "2d", "1/3", "2/3", 0.8412], ["Np", "1b", 0, 0, 0.5], ["F", "3e", 0.5, 0, 0], ["F", "6i", 0.1586, 0.8414, 0.658]]}}, "values": {"formation_energy_eV_per_atom": -3.295, "energy_above_hull_meV_per_atom": 52, "band_gap_eV": 2.94, "gap_is_direct": false, "least_direct_gap_eV": 2.95, "density_g_per_cm3": 4.39, "volume_Å3_per_atom": 17.93, "magnetic_order": "ferromagnetic", "kind_of_order_is_decided_in_this_method": false, "net_moment_μB_per_formula_unit": 3.0, "band_gap_with_spin_orbit_eV": 2.81, "dimensions_of_bonding": 3, "is_polar": false, "nearest_neighbours_Å": {"Np–F": 2.17, "Na–F": 2.2, "Rb–F": 2.7}, "neighbours": {"Rb1": "12 F (6 at 3.11 and 6 at 3.24 Å) [RbF₁₂ cuboctahedron]", "Rb2": "9 F (3 at 2.70 and 6 at 3.19 Å) [3 more F at 3.79 Å]", "Na": "6 F (3 at 2.20 and 3 at 2.35 Å) [NaF₆ octahedron, angles 86 to 92°]", "Np": "6 F at 2.17 Å [NpF₆ octahedron]", "F1": "2 Na at 2.20 Å (180° apart) and 4 Rb (2 at 2.70 and 2 at 3.11 Å)", "F2": "1 Np at 2.17 Å, 1 Na at 2.35 Å and 3 Rb (2 at 3.19 and 1 at 3.24 Å)"}, "shortest_distances_of_other_pairs_Å": {"Rb–Na": 3.3}, "lowest_mixture_of_other_formulas": [{"formula": "Rb2NpF6", "space_group": "Cmcm", "share_of_atoms": 0.4, "formation_energy_eV_per_atom": -3.613, "structure_is_by_analogy": true}, {"formula": "Rb5NpF9", "space_group": "Cmc2_1", "share_of_atoms": 0.333, "formation_energy_eV_per_atom": -3.337, "structure_is_by_analogy": true}, {"formula": "NaF", "space_group": "Fm-3m", "share_of_atoms": 0.267, "formation_energy_eV_per_atom": -2.962, "structure_is_from": "the Materials Project"}], "energy_above_that_mixture_meV_per_atom": 52}, "notes_on_the_results": {"notes": ["The lowest orders that were compared lie within 1 meV per magnetic atom of each other, so in this method the crystal would order only below about 10 K, if at all, unless other pairs of spins couple more strongly.", "Through its 6 F, Na shares corners with 3 Na (Na–F–Na 180°) and 3 Np. Through its 6 F, Np shares corners with 6 Na. That count leaves out Rb.", "The magnetic order is undecided, since the lowest states are too close to rank with confidence.", "Occupations of the f shells' natural orbitals, out of 1 for each spin, with U = 1 eV on Np: Np, majority 1.00 × 3, 0.12 × 2, 0.11, 0.00 and minority 0.09 × 3, 0.03 × 3, 0.00. These 5f orbitals are found without spin–orbit coupling, which would mix them, so the real states are combinations of them.", "The electrons with a U may settle in several states, and this is the lowest that a search found in this cell.", "The band gap is indirect, from M to A. Both edges of the gap belong to the majority spin. The least direct gap within one spin lies at L."]}, "run_times": {"relaxation_and_ground_state": ["The learned potential PET-OMat, first guess at the structure, which DFT may not use (15 atoms): 6 s on 4 vCPUs (AMD EPYC).", "r²SCAN+U single point, 8 runs (15 atoms): from 9 s (18 k-points, spin-polarised, light settings) to 76 s (144 k-points, spin-polarised) on 4 vCPUs (Intel Xeon), summing to 3.8 min.", "r²SCAN+U single point, 4 runs (30 atoms, spin-polarised): from 21 s (32 k-points, light settings) to 29 s (72 k-points) on 16 vCPUs (Intel Xeon), summing to 95 s.", "r²SCAN+U search for the lowest filling of the orbitals, 2 runs (15 atoms, 18 k-points, spin-polarised, light settings): 12 s to 3.8 min each on 4 vCPUs (Intel Xeon).", "r²SCAN+U relaxation (15 atoms, 36 k-points, spin-polarised, 6 steps): 34 s on 16 vCPUs (Intel Xeon).", "r²SCAN+U single point with band energies, 2 runs (15 atoms, 144 k-points, spin-polarised): 18 s (bands at 46 k-points) and 24 s (bands at 33 k-points) on 16 vCPUs (Intel Xeon).", "r²SCAN+U single point with band energies (15 atoms, 36 k-points, bands at 14 k-points, spin-polarised): 31 s on 4 vCPUs (Intel Xeon).", "r²SCAN+U+SOC single point with band energies, 2 runs (15 atoms, 36 k-points): 50 s (bands at 14 k-points) and 3.1 min (with a search for the band edges over many further k-points) on 16 vCPUs (Intel Xeon).", "Together these used 2.4 vCPU-hours."]}}